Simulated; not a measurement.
{"material": "amorphous Sn₈₀Si₂₀ oxide", "family": "amorphous oxide semiconductors", "design": {"base": "Sn", "second": "Si", "second_percent": 20, "third": null, "third_percent": 0, "fourth": null, "fourth_percent": 0}, "nominal_atomic_percent": {"O": 66.67, "Si": 6.67, "Sn": 26.67}, "method": "One cell of this glass, which learned potentials quenched from the melt and DFT then relaxed. One cell's values scatter about the glass's. Springs kept the hot anions from pairing. So fast a quench leaves more disorder than a real glass has, and the composition may really crystallise or unmix. VASP then calculated the cells in r²SCAN+rVV10 at one k-point, without spin. A cell counts as relaxed if no force is over 0.15 eV/Å. A learned potential proposes how the ions follow a strain or a field, and directions in which it slides are pinned. That can leave one cell's modulus a fifth too high. The moduli are Voigt's averages, an upper bound. Neighbours are counted within 1.32 times the cation's usual distance to its three nearest anions, and their means are over the cations. The mean bond length averages each kind of bond's median. The formation energy is from the elements' crystals and molecules, whose runs had their own cutoff and k-meshes, with no correction. The electrons' responses are plain r²SCAN's. ε∞ is from our DFT code, by perturbation theory on a 3×3×3 mesh, with the cells as VASP had relaxed them. The ions' part of κ is VASP's, with Born charges from a finite field at one k-point. The spectrum is VASP's, of independent electrons on a 3×3×3 mesh, with the empty bands raised by HSE06's shift. Tauc's line is fitted where α is 30,000 to 200,000 per cm, and no gap is given where it ends well below the cells' lowest transitions. The index is at 633 nm, from our DFT code's ε∞, with that spectrum's dispersion.", "check_against_measurements": {"summary": "Against measurements on dense films and bulk glasses of oxides and oxynitrides, this method's mean error, and its root-mean-square error in a change, were: density 1% low and 5% (45 cases); Young's modulus 18% low and 21% (29 cases); index 1% high and 3% (34 cases); dielectric constant κ 3% low and 37% (76 cases); Tauc gap 13% low and 23% (31 cases, and 1 with no value). Over amorphous materials of all sorts, they were 1% high and 2% for 50 bond lengths, and 1% high and 13% for 53 coordination numbers. No formation energy or thermal conductivity was compared. Those cases had ε∞ from VASP's finite field at one k-point, so the index and κ with our DFT code's ε∞ haven't been compared with measurements.", "properties": {"density": {"bar": "met", "least_change_taken_as_resolved": "12%"}, "Young's modulus": {"bar": "missed, with an error in a change of 21% (23% among films), against a bar of 11% and 64% for predicting no change", "least_change_taken_as_resolved": "26%"}, "refractive index": {"bar": "missed, with an error in a change of 4.1% among films, against a bar of 3.5% and 19% for predicting no change", "least_change_taken_as_resolved": "7%"}, "dielectric constant κ": {"bar": "missed, with an error in a change of 37% (45% among films), against a bar of 15% and 90% for predicting no change", "least_change_taken_as_resolved": "57%"}, "mean bond length": {"bar": "missed, with an error in a change of 2.7% among films, against a bar of 2% and 22% for predicting no change", "least_change_taken_as_resolved": "4%"}, "mean coordination number": {"bar": "missed, with an error in a change of 13% (15% among films), against a bar of 10% and 69% for predicting no change", "least_change_taken_as_resolved": "17%"}}}, "atoms_in_the_cell": {"O": 68, "Si": 7, "Sn": 27}, "density_g_per_cm3": 5.814, "youngs_modulus_gpa": 121.886, "mean_coordination": 5.441, "mean_bond_length_angstrom": 2.003, "formation_energy_ev_per_atom": -1.943, "static_dielectric_constant": 12.952, "refractive_index": 2.034, "tauc_gap_ev": 2.455, "bulk_modulus_gpa": 93.63, "shear_modulus_gpa": 47.499, "electronic_dielectric_constant": 3.946, "hse06_gap_between_levels_at_gamma_ev": 2.012, "failures": [], "structure_from_the_learned_potential": {"cubic_cell_side_angstrom": 10.891, "positions_angstrom": {"O": [[2.321, 7.302, 0.775], [0.029, 9.259, 10.196], [7.63, 3.856, 3.526], [6.738, 6.169, 0.89], [7.204, 4.1, 6.083], [5.842, 7.873, 6.429], [1.753, 3.184, 9.017], [2.769, 5.563, 9.636], [5.418, 6.296, 9.31], [8.957, 7.034, 9.689], [9.644, 9.863, 2.525], [8.299, 7.48, 2.514], [4.565, 3.845, 4.171], [5.278, 2.239, 6.421], [7.279, 10.418, 6.893], [4.434, 10.323, 6.633], [7.954, 7.861, 4.828], [6.908, 9.823, 2.601], [1.388, 3.889, 3.857], [2.161, 5.639, 6.755], [8.188, 9.074, 0.469], [3.213, 2.112, 0.606], [9.154, 4.817, 1.446], [6.864, 3.005, 0.504], [4.418, 10.55, 1.417], [0.653, 7.353, 3.289], [8.826, 0.215, 9.246], [1.347, 4.632, 0.843], [4.42, 4.718, 1.089], [4.148, 8.192, 8.45], [2.274, 2.532, 6.152], [7.841, 1.478, 5.29], [0.758, 7.703, 6.047], [10.468, 5.469, 6.955], [5.892, 0.363, 9.808], [4.504, 4.88, 6.863], [0.033, 0.789, 6.979], [1.055, 1.089, 3.615], [6.176, 1.714, 3.065], [3.577, 0.738, 4.036], [10.373, 2.951, 2.596], [1.612, 10.055, 8.092], [9.585, 3.106, 8.046], [2.563, 10.091, 10.582], [3.452, 7.93, 5.856], [5.246, 9.302, 4.39], [7.352, 4.577, 9.018], [9.32, 2.501, 10.87], [7.034, 2.062, 8.264], [6.939, 8.529, 8.844], [1.739, 9.949, 5.196], [3.758, 1.104, 8.565], [4.652, 7.531, 2.463], [0.839, 0.969, 9.635], [2.975, 5.955, 4.077], [4.825, 3.638, 9.484], [1.037, 7.158, 8.569], [8.054, 6.409, 6.883], [10.357, 2.731, 5.2], [5.155, 8.566, 10.824], [9.826, 9.611, 5.165], [6.204, 6.09, 3.977], [9.764, 5.872, 4.092], [9.547, 8.778, 7.665], [2.487, 9.454, 2.948], [8.085, 0.8, 1.272], [10.619, 6.792, 1.072], [10.513, 4.951, 9.725]], "Si": [[2.184, 10.849, 3.905], [4.728, 8.912, 5.96], [0.376, 2.542, 3.924], [1.17, 10.24, 9.69], [5.5, 7.961, 9.396], [0.785, 6.471, 7.126], [8.3, 10.132, 1.717]], "Sn": [[7.638, 1.471, 10.169], [4.56, 5.493, 2.918], [0.235, 9.661, 6.615], [5.218, 0.07, 3.183], [4.051, 0.651, 10.537], [7.692, 8.476, 6.798], [3.001, 3.855, 10.656], [8.635, 6.659, 0.747], [0.051, 5.155, 2.471], [6.048, 4.767, 10.647], [3.543, 8.718, 1.108], [5.731, 0.558, 7.604], [9.773, 8.243, 3.741], [9.058, 5.405, 8.347], [8.974, 9.163, 9.551], [1.034, 6.386, 10.464], [1.937, 1.467, 7.776], [5.965, 3.74, 7.703], [9.243, 1.826, 6.554], [8.432, 2.966, 1.874], [3.703, 6.316, 8.009], [2.157, 7.89, 4.408], [6.38, 2.749, 4.723], [2.933, 4.223, 5.372], [10.773, 2.93, 9.677], [7.989, 5.582, 4.93], [6.485, 7.97, 3.322]]}}, "structure_relaxed_by_dft": {"cubic_cell_side_angstrom": 10.864, "positions_angstrom": {"O": [[2.334, 7.275, 0.761], [0.034, 9.213, 10.173], [7.624, 3.858, 3.518], [6.712, 6.134, 0.927], [7.239, 4.04, 6.092], [5.796, 7.825, 6.454], [1.753, 3.173, 8.962], [2.755, 5.57, 9.554], [5.414, 6.288, 9.274], [8.914, 7.005, 9.652], [9.635, 9.819, 2.502], [8.271, 7.446, 2.533], [4.573, 3.829, 4.144], [5.27, 2.218, 6.389], [7.206, 10.381, 6.85], [4.377, 10.293, 6.647], [7.94, 7.887, 4.842], [6.895, 9.793, 2.613], [1.392, 3.894, 3.834], [2.138, 5.598, 6.72], [8.165, 9.019, 0.474], [3.169, 2.132, 0.596], [9.143, 4.826, 1.446], [6.835, 3.005, 0.512], [4.401, 10.543, 1.432], [0.67, 7.323, 3.26], [8.801, 0.204, 9.227], [1.345, 4.635, 0.822], [4.394, 4.719, 1.074], [4.114, 8.204, 8.482], [2.283, 2.514, 6.11], [7.844, 1.436, 5.22], [0.741, 7.669, 5.998], [10.408, 5.435, 6.905], [5.868, 0.349, 9.812], [4.508, 4.876, 6.824], [0.039, 0.795, 6.952], [1.056, 1.087, 3.625], [6.164, 1.714, 3.036], [3.587, 0.746, 4.034], [10.358, 2.941, 2.566], [1.61, 10.036, 8.077], [9.554, 3.088, 8.028], [2.558, 10.072, 10.568], [3.425, 7.873, 5.901], [5.217, 9.266, 4.414], [7.332, 4.546, 9.007], [9.292, 2.499, 10.837], [7.005, 2.044, 8.256], [6.916, 8.53, 8.838], [1.775, 9.919, 5.209], [3.746, 1.119, 8.556], [4.651, 7.518, 2.477], [0.819, 0.969, 9.628], [2.993, 5.944, 4.058], [4.806, 3.62, 9.455], [0.988, 7.148, 8.514], [8.004, 6.378, 6.876], [10.324, 2.771, 5.176], [5.163, 8.538, 10.843], [9.866, 9.632, 5.107], [6.197, 6.072, 4.018], [9.76, 5.874, 4.095], [9.512, 8.771, 7.627], [2.486, 9.428, 2.95], [8.062, 0.785, 1.262], [10.59, 6.812, 1.04], [10.49, 4.933, 9.691]], "Si": [[2.191, 10.827, 3.914], [4.693, 8.883, 5.982], [0.379, 2.548, 3.902], [1.165, 10.219, 9.679], [5.483, 7.95, 9.401], [0.76, 6.432, 7.077], [8.281, 10.096, 1.713]], "Sn": [[7.612, 1.462, 10.151], [4.583, 5.479, 2.902], [0.243, 9.632, 6.6], [5.221, 0.065, 3.186], [4.031, 0.668, 10.532], [7.647, 8.445, 6.806], [2.988, 3.872, 10.596], [8.602, 6.663, 0.748], [0.077, 5.177, 2.456], [6.027, 4.759, 10.616], [3.534, 8.702, 1.119], [5.69, 0.551, 7.605], [9.761, 8.22, 3.735], [9.029, 5.372, 8.329], [8.956, 9.131, 9.527], [1.029, 6.397, 10.412], [1.936, 1.456, 7.737], [5.946, 3.719, 7.683], [9.219, 1.833, 6.508], [8.425, 2.976, 1.857], [3.701, 6.347, 7.928], [2.166, 7.858, 4.398], [6.381, 2.728, 4.705], [2.939, 4.212, 5.341], [10.753, 2.916, 9.649], [7.996, 5.542, 4.937], [6.474, 7.95, 3.355]]}}, "run_times": ["r²SCAN response to a field in our DFT code, 4 runs (99 to 102 atoms): 28 to 32 s each on one H100."]}